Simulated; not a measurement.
{"formula": "BaIrAgGe", "space_group": "P4/nmm", "property": "electric field gradients and quadrupole couplings", "method": {"name": "r²SCAN", "program": "dft", "known_error": "These runs use's own PAW data, which differ from the ground state's."}, "notes": ["The gradients are for atoms at rest. Vzz is the tensor's principal value of largest size. A coupling is the size of eQVzz/h, for the isotope's tabulated quadrupole moment Q (Stone, IAEA, INDC(NDS)-0833, 2021).", "Spin–orbit coupling is left out, which can move the gradients at and beside Ir. In our tests it moved some heavy elements' by next to nothing, and Bi's in Bi₂Se₃ by over half."], "caution": "Some of these results are doubtful; see the notes after them.", "structure": {"origin_choice": 2, "cell": {"a": 4.131, "c": 11.667}, "sites": [["Ba", "2c", 0.25, 0.25, 0.2563], ["Ir", "2a", 0.75, 0.25, 0], ["Ag", "2b", 0.75, 0.25, 0.5], ["Ge", "2c", 0.25, 0.25, 0.887]], "relaxed_in": "r²SCAN", "starting_structure": "a calculated one from the Alexandria database"}, "values": {"sites": {"Ba": {"Vzz_1e21_V_per_m2": -12.2, "asymmetry": 0.0, "isotope": "137Ba", "quadrupole_coupling_size_MHz": 69.8, "highest_NQR_line_MHz": 34.9}, "Ir": {"Vzz_1e21_V_per_m2": 17.3, "asymmetry": 0.0, "Vzz_axis": "along c", "isotope": "191Ir", "quadrupole_coupling_size_MHz": 342, "highest_NQR_line_MHz": 171}, "Ag": {"Vzz_1e21_V_per_m2": 13.8, "asymmetry": 0.0}, "Ge": {"Vzz_1e21_V_per_m2": -2.14, "asymmetry": 0.0, "isotope": "73Ge", "quadrupole_coupling_size_MHz": 10.1, "highest_NQR_line_MHz": 1.69}}}, "ground_state": {"method": "r²SCAN", "program": "dft", "energy_above_hull_meV_per_atom": 63, "magnetic_order": "none"}, "notes_on_the_results": {"notes": ["By Löwdin's projections in the DFT code, Ir's d orbitals hold 8.08 electrons, and dxy + dx²−y² − (dxz + dyz)/2 − dz² is −0.19, with z along the axis of Vzz. These counts move charge from anions to cations, so they compare only between sites with like neighbours, and to about 0.03 electron. A positive imbalance makes Vzz more positive, but uneven p orbitals, which aren't counted, often outweigh it.", "The gradient at Ir is less sure than the known error says.", "At Ba, Ag and Ge, a coarser mesh of k-points may change the gradient by up to a quarter, or by 0.04 × 10²¹ V/m² where it is small."]}, "run_times": {"this_property": ["r²SCAN single point with electric field gradients (8 atoms, 1,960 k-points): 86 s on 4 vCPUs (Intel Xeon).", "r²SCAN single point with electric field gradients on a coarser k-mesh as a check (8 atoms, 968 k-points): 44 s on 4 vCPUs (Intel Xeon).", "r²SCAN single point (8 atoms, 432 k-points): 49 s on 4 vCPUs (Intel Xeon).", "Together these used 12 vCPU-minutes."]}}